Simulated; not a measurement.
{"material": "amorphous Hf₇₆Zr₁₄Ti₁₀ oxide", "family": "amorphous high-κ oxides", "design": {"base": "Hf", "second": "Ti", "second_percent": 10, "third": "Zr", "third_percent": 14, "fourth": null, "fourth_percent": 0, "nitrogen": 0}, "nominal_atomic_percent": {"Hf": 25.33, "O": 66.67, "Ti": 3.33, "Zr": 4.67}, "method": "The learned potential PET-MAD-S 1.6 cooled 6 melts of about 100 atoms (starting temperature 4200 to 4500 K) at 93 to 98 K/ps, with its pressure corrected to DFT's, to 45% of their starting temperature, and then to 300 K in a few ps. r²SCAN+rVV10 then relaxed each glass's atoms and volume at 0 K. Springs kept the hot anions from pairing. So fast a quench leaves more disorder than a real glass has, and the composition may really crystallise or unmix. VASP then calculated the cells in r²SCAN+rVV10 at one k-point, without spin. A cell counts as relaxed if no force is over 0.15 eV/Å. A learned potential proposes how the ions follow a strain or a field, and directions in which it slides are pinned. That can leave one cell's modulus a fifth too high. The moduli are Voigt's averages, an upper bound. Neighbours are counted within 1.32 times the cation's usual distance to its three nearest anions, and their means are over the cations. The mean bond length averages each kind of bond's median. The formation energy is from the elements' crystals and molecules, whose runs had their own cutoff and k-meshes, with no correction. The electrons' responses are plain r²SCAN's. The spectrum is of independent electrons on a finer mesh, with the empty bands raised by HSE06's shift. Tauc's line is fitted where α is 30,000 to 200,000 per cm, and no gap is given where it ends well below the cells' lowest transitions. The index is at 633 nm, from ε∞ in a finite field, with that spectrum's dispersion.", "check_against_measurements": {"summary": "Against measurements on dense films and bulk glasses of oxides and oxynitrides, this method's mean error, and its root-mean-square error in a change, were: density 1% low and 5% (45 cases); Young's modulus 18% low and 21% (29 cases); index 1% high and 3% (34 cases); dielectric constant κ 3% low and 37% (76 cases); Tauc gap 13% low and 23% (31 cases, and 1 with no value). Over amorphous materials of all sorts, they were 1% high and 2% for 50 bond lengths, and 1% high and 13% for 53 coordination numbers. No formation energy or thermal conductivity was compared.", "properties": {"density": {"bar": "met", "least_change_taken_as_resolved": "12%"}, "Young's modulus": {"bar": "missed, with an error in a change of 21% (23% among films), against a bar of 11% and 64% for predicting no change", "least_change_taken_as_resolved": "26%"}, "refractive index": {"bar": "missed, with an error in a change of 4.1% among films, against a bar of 3.5% and 19% for predicting no change", "least_change_taken_as_resolved": "7%"}, "dielectric constant κ": {"bar": "missed, with an error in a change of 37% (45% among films), against a bar of 15% and 90% for predicting no change", "least_change_taken_as_resolved": "57%"}, "Tauc gap": {"bar": "missed, with an error in a change of 23%, against a bar of 9% and 39% for predicting no change", "least_change_taken_as_resolved": "26%"}, "mean bond length": {"bar": "missed, with an error in a change of 2.7% among films, against a bar of 2% and 22% for predicting no change", "least_change_taken_as_resolved": "4%"}, "mean coordination number": {"bar": "missed, with an error in a change of 13% (15% among films), against a bar of 10% and 69% for predicting no change", "least_change_taken_as_resolved": "17%"}}}, "density_g_per_cm3": {"mean": 8.345, "standard_error": 0.095, "cells": 6}, "youngs_modulus_gpa": {"mean": 137.659, "standard_error": 4.407, "cells": 6}, "refractive_index": {"mean": 2.132, "standard_error": 0.011, "cells": 4}, "static_dielectric_constant": {"mean": 19.968, "standard_error": 0.617, "cells": 4}, "tauc_gap_ev": {"mean": 4.508, "standard_error": 0.095, "cells": 4}, "mean_coordination": {"mean": 6.317, "standard_error": 0.064, "cells": 6}, "mean_bond_length_angstrom": {"mean": 2.096, "standard_error": 0.002, "cells": 6}, "formation_energy_ev_per_atom": {"mean": -3.67, "standard_error": 0.005, "cells": 6}, "reuss_lower_bound_on_youngs_modulus_gpa": 101.018, "neighbours": {"Hf": {"O": {"number": 6.411, "median_distance_angstrom": 2.109}}, "O": {"Hf": {"number": 2.432, "median_distance_angstrom": 2.109}, "Ti": {"number": 0.264, "median_distance_angstrom": 1.903}, "Zr": {"number": 0.462, "median_distance_angstrom": 2.137}}, "Ti": {"O": {"number": 5.25, "median_distance_angstrom": 1.903}}, "Zr": {"O": {"number": 6.571, "median_distance_angstrom": 2.137}}}, "spectrum": {"note": "Near and below the gap it includes the defect states that so fast a quench leaves.", "photon_energy_ev": [3.5, 4.0, 4.5, 5.0, 5.5, 6.0, 6.5, 7.0, 7.5], "epsilon_2": [0.0, 0.0, 0.011, 0.185, 0.64, 1.273, 2.083, 3.242, 4.511]}, "notes_on_the_results": {"remarks": ["HSE06's highest filled and lowest empty levels at Γ, which may be a defect's, lie 4.62, 4.62, 4.53, 4.41 eV apart in the cells. It puts the six levels on each side of the gap 1.24 eV further apart, on average, than r²SCAN does.", "Tauc's line is fitted to the cells' mean r²SCAN spectrum of independent electrons, raised by that much, where α is 30,000 to 200,000 cm⁻¹. α first reaches 10,000 cm⁻¹ at 4.90 eV and 100,000 cm⁻¹ at 5.75 eV.", "The cells' own indices are 2.133, 2.134, 2.104, 2.156, and those cells' mean density is 8.361 g/cm³."]}, "run_times": ["melt and quench on the learned potential PET-MAD-S 1.6 (with VASP's single points, to correct its pressure), 6 runs (99 to 102 atoms): 6,685 to 9,711 s each on 4 vCPUs (AMD EPYC).", "r²SCAN+rVV10 relaxation in VASP, 6 runs (99 to 102 atoms): 417 to 1,578 s each on 16 vCPUs (AMD EPYC, Intel Xeon).", "r²SCAN response to a field in VASP, 4 runs (99 to 102 atoms): 1,077 to 2,915 s each on 16 vCPUs (AMD EPYC, Intel Xeon).", "r²SCAN+rVV10 force constants in VASP, 4 runs (99 to 102 atoms): 681 to 1,121 s each on 16 vCPUs (AMD EPYC).", "r²SCAN+rVV10 elastic constants in VASP, 6 runs (99 to 102 atoms): 1,044 to 5,037 s each on 16 vCPUs (AMD EPYC, Intel Xeon).", "HSE06 levels in VASP, 4 runs (99 to 102 atoms): 288 to 396 s each on 16 vCPUs (AMD EPYC).", "r²SCAN optical spectrum in VASP, 4 runs (99 to 102 atoms): 724 to 1,139 s each on 16 vCPUs (AMD EPYC)."]}